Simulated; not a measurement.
{"formula": "CaLaPt2As2", "space_group": "P-3m1", "property": "electric field gradients and quadrupole couplings", "method": {"name": "r²SCAN", "program": "dft", "known_error": "In our tests on 74 crystals, 83 quadrupole couplings of various elements lay typically 10% from the measured ones, and within 25% four times in five, though small ones can be far off."}, "notes": ["The gradients are for atoms at rest. Vzz is the tensor's principal value of largest size. A coupling is the size of eQVzz/h, for the isotope's tabulated quadrupole moment Q (Stone, IAEA, INDC(NDS)-0833, 2021).", "Spin–orbit coupling is left out, which can move the gradients at and beside Pt. In our tests it moved some heavy elements' by next to nothing, and Bi's in Bi₂Se₃ by over half."], "caution": "Some of these results are doubtful; see the notes after them.", "values": {"sites": {"Ca": {"Vzz_1e21_V_per_m2": -0.5, "asymmetry": 0.0, "isotope": "43Ca", "quadrupole_coupling_size_MHz": 0.491, "highest_NQR_line_MHz": 0.105}, "La": {"Vzz_1e21_V_per_m2": -1.38, "asymmetry": 0.0, "isotope": "139La", "quadrupole_coupling_size_MHz": 6.89, "highest_NQR_line_MHz": 1.48}, "Pt": {"Vzz_1e21_V_per_m2": null}, "As": {"Vzz_1e21_V_per_m2": -12.3, "asymmetry": 0.0, "Vzz_axis": "along c", "isotope": "75As", "quadrupole_coupling_size_MHz": 92.1, "highest_NQR_line_MHz": 46.1}}}, "structure": {"cell": {"a": 4.289, "c": 8.279}, "sites": [["Ca", "1a", 0, 0, 0], ["La", "1b", 0, 0, 0.5], ["Pt", "2d", "1/3", "2/3", 0.2434], ["As", "2d", "1/3", "2/3", 0.7502]], "relaxed_in": "r²SCAN", "starting_structure": "a calculated one from the Alexandria database"}, "ground_state": {"method": "r²SCAN", "program": "dft", "energy_above_hull_meV_per_atom": 1, "magnetic_order": "none"}, "notes_on_the_results": {"notes": ["In 10²¹ V/m², Vzz comes out as +27.8 (asymmetry 0.00) at Pt. That isn't given as a value, since it's what is left of large parts that cancel, on which our codes have disagreed.", "By Löwdin's projections, As's p orbital along the axis of Vzz holds 1.44 electrons, and the two across it 1.22 each on average. These counts move charge from anions to cations, so they compare only between sites with like neighbours, and to about 0.03 electron. In our tests such counts followed large changes of a gradient, but not always those of about 10%.", "At Ca and La, a coarser mesh of k-points may change the gradient by up to a quarter, or by 0.04 × 10²¹ V/m² where it is small.", "The remaining notes are on the crystal's structure and ground state.", "Spin–orbit coupling takes the ground state's density of states at the Fermi level from 0.22 to 0.29 per eV per atom."]}, "run_times": {"this_property": ["r²SCAN single point with electric field gradients (6 atoms, 3,630 k-points): 14 s on 16 vCPUs (AMD EPYC).", "r²SCAN single point with electric field gradients (6 atoms, 1,800 k-points): 20 s on 4 vCPUs (AMD EPYC).", "r²SCAN single point (6 atoms, 882 k-points): 19 s on 4 vCPUs (AMD EPYC).", "Together these used 6.3 vCPU-minutes."]}}